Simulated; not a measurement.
{"formula": "Sr4Mg", "space_group": "I4/mmm", "property": "optical response and colour of a metal", "method": {"name": "r²SCAN", "program": "dft", "known_error": "In our tests on 21 metals, its reflectance near 633 nm missed the measured one by 4 percentage points in the median, but by 19 to 28 in copper, TiN and AuAl₂, and in an earlier test by 38 in VN."}, "notes": ["The spectrum is that of independent particles, without local fields or spin–orbit coupling. The free electrons' damping isn't calculated, but taken as 0.1 eV. The transitions between bands are smeared by 0.1 eV, and their lifetimes, which would smooth peaks and dips, are left out."], "caution": "Some of these results are doubtful; see the notes after them.", "structure": {"cell": {"a": 4.251, "c": 27.195}, "sites": [["Sr", "4e", 0, 0, 0.1917], ["Sr", "4e", 0, 0, 0.425], ["Mg", "2a", 0, 0, 0]], "relaxed_in": "r²SCAN", "starting_structure": "a calculated one from the Alexandria database"}, "values": {"unscreened_plasma_energy_of_free_electrons_eV": null, "reflectance_percent": null, "colour_CIELAB": null}, "ground_state": {"method": "r²SCAN", "program": "dft", "energy_above_hull_meV_per_atom": 23, "magnetic_order": "ferromagnetic", "kind_of_order_is_decided_in_this_method": false}, "notes_on_the_results": {"notes": ["The DFT code's run for the spectrum lost most of the crystal's weak moments, so these figures aren't those of its magnetic state. They aren't given as values.", "The free electrons' plasma energy is 3.31 eV (3.2 across c and 3.5 along c). With the transitions between bands, the lowest plasmon lies at 5.59 eV, where the mean ε₁ rises through zero and ε₂, with the free electrons' part, is 1.5. By axis, the lowest plasmons are: 5.55 eV across c and 5.04 eV along c.", "The transitions between bands give a mean ε₂ of 55 at 0.5 eV, 20 at 1 eV, 5.2 at 2 eV, 3.5 at 3 eV and 1.5 at 5 eV. Up to 8 eV, it has a local peak of 1.9 at 5.9 eV. It is already over 1 at 0.3 eV, the lowest energy that is looked at, so no onset is given. A clear window, in which it stays under 1 just above the plasmon, is looked for only where the plasmon lies under 5 eV.", "At 633 nm (1.96 eV) the mean ε is −7.3 + 5.6i, so that −ε₁/ε₂ is 1.3, and a flat surface reflects 68%, as a mean over polarisations. By axis it reflects 69% across c and 64% along c, a contrast of 5 points.", "It reflects 48% at 450 nm, 66% at 550 nm and 68% at 650 nm, with a dip to 47% at 443 nm. In daylight that is a lightness L* of 84, with a* = −1 (red is positive and green negative) and b* = 13 (yellow is positive and blue negative), for a chroma of 13.", "An opaque piece absorbs 32% of sunlight (AM1.5G), and a free film 10 nm thick, with its ε averaged over directions, would pass 61% of daylight.", "A sphere of it in water, far smaller than the wavelength, has a cross-section for absorption, in μm² for each μm³, of 60 from 400 to 700 nm and 7.9 from 700 to 1350 nm, as means over photon energy. Between 0.5 and 5 eV its most prominent peak is at 3.82 eV, where it is 133 and ε is −2.8 + 2.0i for the polarisation that absorbs most. The sphere's plasmon needs ε₁ near −3.5 and a small ε₂.", "From 800 to 2500 nm the transitions between bands give a mean ε₂ of 21. Within that range their ε₂ is 55 at 0.5 eV, 25 at 0.75 eV, 20 at 1 eV, 13 at 1.25 eV and 9.7 at 1.5 eV.", "From 5.56 eV to 5.85 eV, ε₁ is negative for one polarisation and positive for another, and that is the widest of several such stretches. But to count as hyperbolic it has to be larger in size than ε₂ in both, and no such range is 0.05 eV wide. Within that stretch it comes nearest at 5.73 eV, where ε is 0.17 + 1.6i across c and −0.23 + 2.0i along c.", "The remaining notes are on the crystal's structure and ground state.", "The magnetic order is undecided, since no order with opposed spins was tried. DFT often gives a metal weak moments that the real one lacks, so this one's may not be real."]}, "run_times": {"this_property": ["r²SCAN single point with independent-particle optics (5 atoms, 400 k-points, 84 empty bands, spin-polarised): 28 min on 4 vCPUs (AMD EPYC)."]}}